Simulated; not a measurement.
{"fragment": "Cl", "formula": "Cl", "covered_by": "P*, 6 in the cell, or 6.2 a nm²", "face": "CsCl-type RuSi(110)", "about": "Part of a network of reactions for the thermal atomic layer deposition of RuSi on itself. The slab was cut from the crystal at rev-vdW-DF2's lattice (a = 2.931 Å), and is 6.3 Å thick, with its lowest 50% of atoms held and Ru and Si outermost. In rev-vdW-DF2 it had the lowest surface energy of 8 endings of 5 low-index faces that aren't polar, each in its smallest cell, at chemical potentials midway between those of the film's equilibria with its two neighbouring solids. In rev-vdW-DF2's tests of this slab with Cl, CO and an adatom, a finer k-mesh than the energies' moved an energy of adsorption by up to 0.03 eV (1.5%), a wider cell (where the site was the same) by 0.02 eV (1.1%), and more held layers by 0.04 eV (2.2%), where the percentages are of those energies' mean size. The film is taken to be this form of the crystal, though it may grow in another, or be amorphous.", "method": "Plane-wave PAW DFT in our DFT code. rev-vdW-DF2 made the structures and vibrations, from starts that learned potentials proposed, and r²SCAN+rVV10, optB88-vdW and RPBE are single points on those structures. optB88-vdW is close kin to rev-vdW-DF2, so their agreement shows little. RPBE has no dispersion, so it binds large fragments too weakly, to the slab and to each other. A star marks what is adsorbed. Energies are electronic, with no zero-point energy unless they say so. PET-MAD ran with D3 dispersion. The slab is Ru32Si32, with its lowest 32 atoms held, in a cell of 0.97 nm² by 22.5 Å, with a dipole correction. Its k-mesh is 2×2 shifted for structures and 3×3 for energies, which are extrapolated from a Gaussian smearing of 0.2 eV. Each energy had a search for lower electronic states. rev-vdW-DF2's also tested for a magnet, and the other methods have spin only where it found one. In a bond or a structure the slab's atoms are marked (s) and the layer's (l), and z is from the slab's highest atom under the layer alone. Atoms count as bonded within 1.22 times the sum of their covalent radii plus 0.1 Å, and hollows of different stacking aren't told apart. Wavenumbers are with the slab held still, so by the reduced mass the stretch of a bond to one of its atoms is too low, by up to about half where that atom is much the lighter. The layer is held still too, so the stretch of a heavy atom's bond to one of its light atoms can be several times too low. The layer serves as the surface. Its atoms stay near their places in the lowest arrangement found in which all touch the slab, and none of the slab's moves by over about 1.8 Å. Each energy is taken against that layer alone. Whatever the equation names is added to the whole layer. Whether such a layer would form, or last at a process's temperature, isn't tested here.", "the_layer_alone_in_rev-vdW-DF2": {"copies_by_their_bonds": {"P to 2 Ru and 1 Si": 6}, "contacts_of_bonding_length_between_copies": {"P–P": 3}}, "known_errors": ["Against 9 binding energies of H, O and small molecules on Ru, Rh and Ir, derived from measurements, the mean absolute error was 0.33 eV (29% of the mean size) in rev-vdW-DF2, 0.49 (43%) in r²SCAN+rVV10, 0.33 (29%) in optB88-vdW and 0.29 (25%) in RPBE. In rev-vdW-DF2, all of them were too strong. RPBE's error is mostly that of NH₃ and two alkanes, which it binds too weakly or not at all. In rev-vdW-DF2, 7 differences between them of over 0.2 eV (0.61 on average) were 25% off, and 100% had the right sign. So rev-vdW-DF2 missed our pass mark (0.2 eV and 25%, with differences under 50% off and 85% right in sign). Trends between faces are barely tested. No measured case had a halogen, a precursor or a large ligand, or was on Mo or a compound.", "That check is of clean faces. Among spectators only two values were checked, water's binding among O on Ru and CO's barrier to burning among O on Rh (with 0.44 of a layer, against the measured 0.5), and the mean absolute error was 0.18 eV (20% of the mean size) in rev-vdW-DF2, 0.33 (37%) in r²SCAN+rVV10, 0.18 (21%) in optB88-vdW and 0.27 (30%) in RPBE. These are too few for a pass.", "A lower arrangement may exist. A fragment that is no step's reactant has seldom had such a start.", "Of 161 random states and tops on covered faces, a search twice as long from another seed found one lower by over 0.1 eV for 29 (18%), by 1.12 eV at most, and only a higher one for 25. It found one for 1 of the 2 that had none.", "In 14 random cases with no spin in the narrower cells, VASP's r²SCAN+rVV10 gave the saddles' heights over their two ends within 0.008 eV of this program's on average (1.0% of their mean size), and 0.04 eV at worst."], "search": "The learned potential PET-MAD relaxed 32 starts. Another learned potential relaxed the lowest again, with more starts. DFT relaxed 5 of the proposed structures.", "reaction": "Cl(g) → Cl*", "its_energy_eV": {"covered": {"rev-vdW-DF2": -2.98, "r²SCAN+rVV10": -2.87, "optB88-vdW": -3.08, "RPBE": -2.44, "range": "0.64 eV, 23% of their mean size (0.21 eV without RPBE)", "signs": "agree"}, "clean": {"rev-vdW-DF2": -3.04, "r²SCAN+rVV10": -3.07, "optB88-vdW": -2.99, "RPBE": -2.52}}, "rise_from_the_clean_face_eV": {"rev-vdW-DF2": 0.06, "r²SCAN+rVV10": 0.19, "optB88-vdW": -0.09, "RPBE": 0.08, "range": "0.28 eV, 267% of their mean size (0.28 eV without RPBE)", "signs": "differ"}, "in_rev-vdW-DF2": {"bonded": "Cl to 1 Si", "bonded_on_the_clean_face": "Cl to 2 Ru", "bonds_to_the_slab_Å": {"Cl1–Si(s)": [2.14]}, "bader_charge_e": -0.71, "work_function_eV": {"the_layer_alone": 5.25, "with_it": 5.42}, "structure_Å": "Cl1 0.00 0.00 2.91; Si(s) 0.03 0.04 0.77"}, "notes_on_the_results": {"doubts": ["Cl* moves an atom of the slab or the layer by 0.83 Å, so it doesn't simply lie on the face as that was cut."]}, "run_times": ["a search for a fragment's layers with the learned potential PET-MAD (84 atoms): 1,433 s on 16 vCPUs (AMD EPYC).", "anneals by molecular dynamics, and relaxations with a learned potential, and not DFT (70 atoms): 105 s on one shared H100.", "relaxations with a learned potential, and not DFT, 2 runs (70 to 71 atoms): 1 to 4 s each on one shared H100.", "rev-vdW-DF2 relaxation of a slab in our DFT code, 10 runs (70 to 71 atoms): 43 to 81 s each on 16 vCPUs (AMD EPYC, Intel Xeon).", "rev-vdW-DF2 single point on a slab in our DFT code, with a search for lower electronic states, 3 runs (70 to 71 atoms): 11 to 270 s each on 16 vCPUs (AMD EPYC, Intel Xeon).", "a search for a fragment's poses with the learned potential PET-MAD (71 atoms): 67 s on 16 vCPUs (Intel Xeon).", "r²SCAN+rVV10 single point on a slab in our DFT code, with a search for lower electronic states, 2 runs (70 to 71 atoms): 90 to 119 s each on 16 vCPUs (AMD EPYC).", "optB88-vdW single point on a slab in our DFT code, with a search for lower electronic states, 2 runs (70 to 71 atoms): 34 to 54 s each on 16 vCPUs (AMD EPYC, Intel Xeon).", "RPBE single point on a slab in our DFT code, with a search for lower electronic states, 2 runs (70 to 71 atoms): 27 to 28 s each on 16 vCPUs (AMD EPYC, Intel Xeon).", "rev-vdW-DF2 force constants of an adsorbate by finite differences in our DFT code (71 atoms): 57 s on 16 vCPUs (AMD EPYC)."]}